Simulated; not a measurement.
{"formula": "NbFe2Ni8", "space_group": "C2/m", "property": "plasma frequency and Fermi velocity", "method": {"name": "r²SCAN", "program": "The DFT code and BoltzTraP2 26.3.1", "known_error": "In our tests on 28 metals, its plasma frequencies missed the measured ones by 13% in the median and were mostly too high, most of all in the magnets Fe and FeSn, at 1.7 and 2.6 times the measured."}, "notes": ["BoltzTraP2 interpolated the bands from 1217 irreducible k-points. The sums over the Fermi surface are at 300 K, without spin–orbit coupling. The plasma frequency is Drude's, unscreened. All electrons are taken to have one mean free path λ, which isn't calculated. Correlations that make electrons heavier are left out.", "These are the figures of the magnetic order that is given, and can change much with that order.", "The remaining notes are on the crystal's structure and ground state.", "r²SCAN puts the magnetic metals Cr, Fe and Co too low in energy beside many of their compounds, so one that has been made can seem unstable, most of all where that element is among its competing phases.", "r²SCAN can give a metal moments that are too large, or that the real one lacks, and can choose the wrong order."], "values": {"plasma_frequency_eV": 2.87, "rms_fermi_velocity_1e5_m_per_s": 2.05, "resistivity_times_mean_free_path_1e-16_ohm_m2": 14.8, "lowest_plasma_frequency_eV": 2.33, "highest_plasma_frequency_eV": 3.39, "resistivity_times_mean_free_path_along_best_axis_1e-16_ohm_m2": 10.3, "resistivity_times_mean_free_path_along_worst_axis_1e-16_ohm_m2": 23.6, "spin_polarisation_of_current_percent": 28}, "structure": {"cell": {"a": 12.862, "b": 3.561, "c": 5.677, "beta": 105.8}, "sites": [["Nb", "2a", 0, 0, 0], ["Fe", "4i", 0.2761, 0, 0.3553], ["Ni", "4i", 0.0951, 0, 0.459], ["Ni", "4i", 0.1846, 0, 0.9141], ["Ni", "4i", 0.3588, 0, 0.8101], ["Ni", "4i", 0.4546, 0, 0.2798]], "relaxed_in": "r²SCAN", "starting_structure": "a calculated one from the Alexandria database"}, "ground_state": {"method": "r²SCAN", "program": "dft", "energy_above_hull_meV_per_atom": 78, "magnetic_order": "ferromagnetic"}, "notes_on_the_results": {"notes": ["The plasma frequency is 3.39 eV along b, 2.78 at 4° from c and 2.33 at 4° from the normal to the bc plane, with a root mean square of 2.87.", "The resistivity times λ is 10.3 × 10⁻¹⁶ Ω m² along b, 15.6 at 5° from c and 23.6 at 5° from the normal to the bc plane, with a harmonic mean of 14.8.", "The mean plasma frequency is 2.30 eV for the majority spin and 1.72 eV for the minority spin, which add in squares. In these sums the two spins have 0.26 and 0.60 states per eV and atom, with root-mean-square velocities of 3.00 and 1.47 × 10⁵ m/s. With one relaxation time, the current's spin polarisation is 28%, in favour of the majority spin."]}, "run_times": {"this_property": ["r²SCAN single point with band energies, 9 runs (11 atoms, 800 k-points, spin-polarised): from 34 s (bands at 304 k-points) to 58 s (bands at 320 k-points) on 16 vCPUs, summing to 6.8 min.", "BoltzTraP2, band interpolation and Boltzmann transport, 3 runs (11 atoms): from 6 s (15 bands, 168 irreducible k-points) to 12 s (16 bands, 1,217 irreducible k-points) on 4 vCPUs (AMD EPYC), summing to 24 s.", "Together these used 1.9 vCPU-hours."]}}